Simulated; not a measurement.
{"formula": "K2Ca2BiSb", "space_group": "P4mm", "property": "band gap", "method": {"name": "HSE06, without phonons or spin–orbit coupling, but for the values that name the coupling", "program": "dft", "known_error": "In our tests on 56 compounds of Tl, Pb or Bi, HSE06 without spin–orbit coupling missed the measured gap by 0.5 eV on average, and was usually too wide."}, "notes": ["HSE06's band edges were sought on its k-mesh, at points where the ground state's bands lie at or near their edges, and where its own levels pointed to a narrower gap. So a place that symmetry doesn't fix is usually taken from those bands, and is only rough.", "The change that spin–orbit coupling makes to the gap is from HSE06 made self-consistent with it.", "In our tests on 16 gaps under 4 eV, HSE06 with the coupling was 0.2 eV narrower than measured on average, and it can be 1 eV narrower in an ionic crystal.", "Coordinates of k are in the reciprocal axes of the conventional cell."], "structure": {"cell": {"a": 5.323, "c": 8.295}, "sites": [["K", "1a", 0, 0, 0], ["K", "1b", 0.5, 0.5, 0.2683], ["Ca", "2c", 0.5, 0, 0.6391], ["Bi", "1a", 0, 0, 0.4261], ["Sb", "1b", 0.5, 0.5, 0.8418]], "relaxed_in": "r²SCAN+rVV10", "starting_structure": "a calculated one from the Open Quantum Materials Database"}, "values": {"band_gap_eV": 1.84, "gap_type": "indirect", "valence_top_at": "near k = (0.25, 0.25, 0.5)", "conduction_bottom_at": "Γ", "least_direct_gap_eV": 1.95, "least_direct_gap_at": "Γ", "band_gap_with_spin_orbit_eV": 1.5, "gap_type_with_spin_orbit": "direct, or nearly so", "least_direct_gap_with_spin_orbit_eV": 1.5}, "ground_state": {"method": "r²SCAN+rVV10", "program": "dft", "energy_above_hull_meV_per_atom": 11, "band_gap_eV": 1.76, "band_gap_with_spin_orbit_eV": 1.44, "magnetic_order": "none"}, "run_times": {"this_property": ["HSE06 single point with band energies, 2 runs (6 atoms): 17 s (18 k-points, bands at 2 k-points) and 39 s (75 k-points, bands at 6 k-points) on 16 vCPUs.", "HSE06+SOC single point with band energies (6 atoms, 18 k-points, bands at 2 k-points): 24 s on 16 vCPUs (AMD EPYC).", "Together these used 21 vCPU-minutes."]}}